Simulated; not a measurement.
{"formula": "Nb2P4O15", "space_group": "P2_1", "property": "point defect", "of": {"defect": "F on O's site", "site": ["O", "2a", 0.1606, 0.2149, 0.3159]}, "method": {"name": "r²SCAN supercell at one k-point, searched from several starting structures in PBEsol, relaxed in VASP, given its energies by single points in our DFT code, corrected for its size, and set against HSE06's band edges", "program": "VASP 6.6.1 for the supercells' structures, with our DFT code for their energies, our DFT code for the band edges and the permittivity, and pydefect 0.10.1 for the correction", "known_error": "Twenty donors' levels were 0.15 eV from measured ones on average, but the seven deeper than 0.1 eV were 0.4 off and the worst 1.4; formation energies were 0.5 eV off for Schottky and Frenkel pairs, nearly all in halides, and a like calculation of neutral oxygen vacancies was 0.8 eV off. All those tests but the oxygen vacancies' had VASP's energies for the supercells, and not our DFT code's. The cells weren't relaxed again in our DFT code, which would usually change the energies only slightly. A capture's relaxation and emission peak are more sensitive to that."}, "notes": ["Only the nearest neighbours are listed, so longer bonds may be left out. In such a compound of Nb, HSE06's gap may be too wide as well as too narrow, and the levels' depths err with it. The edges' error also passes into the formation energies of charged states, and of those with a shallow or localised carrier.", "The remaining notes are on the crystal's structure and ground state.", "In a wide-gap oxide of Ti, V, Nb, Ta, Mo or W, the gap in r²SCAN is typically 0 to 15% below the measured edge of absorption, by our tests."], "caution": "Some of these results are doubtful; see the notes after them.", "structure": {"cell": {"a": 8.435, "b": 6.649, "c": 10.951, "beta": 105.79}, "sites": [["Nb", "2a", 0.1961, 0, 0.4017], ["Nb", "2a", 0.2158, 0.9766, 0.8975], ["P", "2a", 0.1732, 0.6731, 0.1432], ["P", "2a", 0.1901, 0.2971, 0.6577], ["P", "2a", 0.413, 0.6149, 0.6113], ["P", "2a", 0.4163, 0.3512, 0.1456], ["O", "2a", 0.0153, 0.5566, 0.094], ["O", "2a", 0.0355, 0.4152, 0.5983], ["O", "2a", 0.1606, 0.2149, 0.3159], ["O", "2a", 0.1707, 0.809, 0.7769], ["O", "2a", 0.1735, 0.809, 0.2534], ["O", "2a", 0.1993, 0.2271, 0.7909], ["O", "2a", 0.2193, 0.1273, 0.5739], ["O", "2a", 0.2218, 0.7826, 0.0376], ["O", "2a", 0.2815, 0.7108, 0.5113], ["O", "2a", 0.3089, 0.1986, 0.0661], ["O", "2a", 0.319, 0.5193, 0.1975], ["O", "2a", 0.3451, 0.4425, 0.6823], ["O", "2a", 0.4463, 0.0215, 0.4294], ["O", "2a", 0.464, 0.957, 0.9143], ["O", "2a", 0.4818, 0.7692, 0.7213]], "relaxed_in": "r²SCAN", "starting_structure": "a calculated one from the Materials Project"}, "values": {"host_band_gap_eV": 5.34, "stable_charges": [1, 0], "further_charges_may_be_stable": true, "transition_levels": [{"charges": "+1/0", "above_valence_band_eV": 4.08, "below_conduction_band_eV": 1.26}], "formation_energy_with_fermi_level_at_valence_band_top_eV": {"+1": -3.74, "0": 0.34}, "formation_energy_with_fermi_level_in_mid_gap_eV": -1.07, "growth_for_these_energies": {"favours_the_defect": "most", "chemical_potentials_from_elements_at_0_K_eV": {"F": -3.21, "O": -2.53}, "in_equilibrium_with": ["the phases into which the crystal would decompose, in its place", "solid P₂O₅ from the Materials Project", "solid Nb₅O₂(PO₄)₇", "solid P₂O₃F₄ from the Materials Project", "solid Nb₂(PO₄)₃ from the Materials Project"]}, "unpaired_electrons": {"+1": 0, "0": 1}, "capture_of_a_carrier": {"charge_before": 0, "captures": "hole", "zero_phonon_line_eV": 4.08, "relaxation_energy_eV": 1.06, "mean_phonon_energy_meV": 110, "huang_rhys_factor": 9.6, "classical_barrier_to_nonradiative_capture_eV": 2.15, "emission_peak_if_radiative_eV": 3.02, "emission_width_at_300_K_eV": 0.82}}, "ground_state": {"method": "r²SCAN", "program": "our DFT code", "energy_above_hull_meV_per_atom": 15, "magnetic_order": "none"}, "notes_on_the_results": {"notes": ["Charges from +1 to −1 were calculated, in a supercell of 84 atoms whose images lie 10.7 Å apart. There, at one mean-value k-point, away from Γ, VASP relaxed twelve defect structures with PBEsol, and then, with r²SCAN, the best at each charge that the defect held. A relaxation stops, often at its first step in the second functional, once it is predicted to gain under 4 meV more in the first or 8 meV in the second, and that gain is counted. One that runs out of steps may have up to 50 meV left. The size correction (after Kumagai and Oba) uses a static permittivity of 6.6 to 8.3 by axis. Of three sites it is on the one that is lowest at a charge of +1, by 1.54 and 2.67 eV in PBEsol. Its other charges were started only there, and on another site its levels may differ. Of the 30 sites that O has, only three were calculated.", "Aligned by the mean electrostatic potential, HSE06's valence-band top lies 0.81 eV below r²SCAN's, and its conduction-band bottom 0.46 eV above r²SCAN's, whose gap is 4.08 eV with the supercell's settings. Unless it is said below, a deep level stays put while those edges move, so its depth changes by that edge's shift.", "The formation energies and levels are from single points in our DFT code with r²SCAN, at the same k-point, on the structures that VASP relaxed: the perfect cell's and the defect's at charges of +1, 0 and −1. The elements' energies are our DFT code's too, as the chemical potentials are. The structures, the spins, the orbitals that decide which states count and the relaxation that follows a capture are VASP's. So are r²SCAN's own gap and band edges above, and the energy by which the perfect crystal traps a carrier, which therefore compares only roughly with the energies here.", "At a charge of +1, it has 1 Nb at 1.87 Å, where O had 1 Nb at 1.69 Å. At a charge of 0, with one unpaired electron and 90% of the atoms' spin on one Nb, it has 1 Nb at 1.89 Å, where O had 1 Nb at 1.69 Å.", "These energies put the crystal 15 meV per atom above its competing phases of other formulas, which is within the functional's error, so it is taken as level with them, which narrows the chemical potentials' range or fixes them.", "At a charge of 0 the defect can capture a hole from the valence-band top, which frees 4.08 eV. The atoms then move, by 1.8 amu^½ Å in mass-weighted distance, and give 1.06 eV to phonons, so the emission peaks at 3.02 eV. Of that relaxation, 0.37 eV is the correction for the cell's size, mostly for the ions' polarisation beyond it. The motion and its forces are only those within the cell. By the forces that set off that motion, the phonons' mean energy is 110 meV, and so the Huang–Rhys factor is 9.6. That makes the band 0.80 eV wide at half its height in the cold, and 0.82 eV at 300 K. The two states' parabolas cross 2.2 eV up, which is the classical barrier to capture without light. Any error in HSE06's gap passes into these energies. Stiff modes rule the phonons' mean energy, so the Huang–Rhys factor is a lower bound. The hole is taken from its band's edge, though by this method it first traps itself in this crystal, by 1.08 eV, which would lower the zero-phonon line by as much. In our tests in GaN, this method's emission peaks were 0.15 to 0.9 eV too low.", "At a charge of −1 the extra electrons spread widely from each of the search's usual starting structures that settled in PBEsol, whose conduction band lies too low. So three distorted starting structures were relaxed again at a k-point where that band lies 0.07 eV higher. None gave a settled structure with those electrons localised in the gap. A DX centre isn't ruled out.", "With the Fermi level at the valence-band top, the formation energy is 6.71 eV at a charge of −1. By these runs that charge is never stable, and in a larger cell the defect may not keep it.", "F₂ and O₂ are taken as no richer than at 1000 K and 1 bar, and all else is at 0 K. With the Fermi level less than 3.74 eV above the valence-band top its energy is below zero, so it would form until it had pushed the Fermi level back.", "The remaining notes are on the crystal's structure and ground state.", "The crystal's relaxation began in space group P1 with 42 atoms in the primitive cell, and ended within 0.03 Å of the higher symmetry of space group P2_1."]}, "run_times": {"this_property": ["Our DFT code, r²SCAN single point, 2 runs (42 atoms): 22 s (18 k-points) and 73 s (72 k-points) on 16 vCPUs (Intel Xeon).", "Our DFT code, HSE06 single point with band energies (42 atoms, 12 k-points, bands at 1 k-point): 7.6 min on 16 vCPUs (Intel Xeon).", "Our DFT code, r²SCAN single point with band energies (42 atoms, 45 k-points, bands at 4 k-points): 46 s on 16 vCPUs (Intel Xeon).", "Our DFT code, r²SCAN DFPT Γ-point phonons, permittivity and Born charges with their ground state (42 atoms, 18 k-points, further k-points of its own for the field's response): 4.5 min on 16 vCPUs (AMD EPYC).", "pydefect, finite-size charge corrections, 14 runs: 2 to 5 s each on 4 vCPUs, summing to 35 s.", "Our DFT code, r²SCAN single point, 4 runs (84 atoms, 1 k-point): from 40 s (charged cell) to 1.7 min (spin-polarised) on 4 vCPUs (Intel Xeon), summing to 4.2 min.", "Its runs, timed or not, include those on the perfect crystal, and any on an element, but not those behind its hull of competing phases."]}}